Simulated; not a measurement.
{"formula": "Cu6SnWSe8", "space_group": "F-43m", "property": "point defect", "of": {"defect": "Al on Sn's site"}, "method": {"name": "DD-RSH-CAM supercell at one k-point, with the atoms held where r²SCAN left them after a search in PBEsol, and corrected for its size", "program": "VASP 6.6.1, with our DFT code for the band gap and the permittivities, and pydefect 0.10.1 for the correction", "known_error": "Four deep acceptors' levels were 0.4 to 1.2 eV deeper than measured."}, "notes": ["Those differ slightly, which adds to the error of any difference between the runs, and can by itself fail a check.", "Charges from +1 to −1 were calculated, in a supercell of 64 atoms whose images lie 11.3 Å apart. There, at one mean-value k-point, away from Γ, VASP relaxed eight defect structures with PBEsol, and then, with r²SCAN, the best at each charge that the defect held. A relaxation stops, often at its first step in the second functional, once it is predicted to gain under 4 meV more in the first or 8 meV in the second, and that gain is counted. One that runs out of steps may have up to 50 meV left. The size correction (after Kumagai and Oba) uses a static permittivity of 9.5, from our DFT code's perturbation theory with r²SCAN. That functional gives this crystal a direct gap of only 0.38 eV, so the permittivity is a rough one, from a coarse k-mesh that avoids the points of high symmetry.", "Only the nearest neighbours are listed, so longer bonds may be left out.", "A shallow level's depth isn't the hybrid's own, since the model takes its mass and permittivity from the study in r²SCAN.", "The remaining notes are on the crystal's structure and ground state.", "r²SCAN puts Cu's and Ag's filled d levels too high, so such a compound's gap is typically 0.6 to 1.1 eV too narrow, and can close."], "caution": "Some of these results are doubtful; see the notes after them.", "values": {"host_band_gap_eV": 1.45, "stable_charges": [0, -1], "transition_levels": [{"charges": "0/-1", "above_valence_band_eV": 0.14, "below_conduction_band_eV": 1.31, "kind": "shallow acceptor"}]}, "structure": {"cell": {"a": 11.293}, "sites": [["Cu", "24f", 0.2468, 0, 0], ["Sn", "4c", 0.25, 0.25, 0.25], ["W", "4a", 0, 0, 0], ["Se", "16e", 0.3816, 0.3816, 0.3816], ["Se", "16e", 0.8775, 0.8775, 0.8775]], "relaxed_in": "r²SCAN", "starting_structure": "a calculated one from the Open Quantum Materials Database"}, "ground_state": {"method": "r²SCAN", "program": "our DFT code", "energy_above_hull_meV_per_atom": 0, "magnetic_order": "none"}, "notes_on_the_results": {"notes": ["VASP then ran DD-RSH-CAM on two of the defect's structures and on the perfect cell, with the atoms held. Those are the states that were stable in r²SCAN or might become so, and the hybrid hasn't tested any other charge. The valence-band top is the perfect cell's highest level, moved by r²SCAN's step from its k-point to the true top, and the gap of 1.5 eV is DD-RSH-CAM's by our DFT code. These values leave out spin–orbit coupling, which narrows the ground state's gap by 0.03 eV. DD-RSH-CAM's share of exact exchange falls from 100% at short range to 11% at long range, which is the inverse of the crystal's electronic permittivity, and is half way between at 0.4 Å. Where a band edge is made of d levels whose shell isn't full, DD-RSH-CAM's gap can be far too wide: by 1 to 3 eV in the monoxides from MnO to NiO (Liu et al., 2020, J. Phys.: Condens. Matter 32, 015502). In our tests it is 0.7 eV too wide in TiO₂, whose shell is empty, and in LiCoO₂, whose cobalt has no moment, it is 6.5 eV where HSE06 gives 4.2. In our tests DD-RSH-CAM gives Cu₂O its measured gap, but makes those of CuCl, CuBr and CuI 0.5 to 0.8 eV too wide.", "As the Fermi level rises through the gap, the defect's charge goes from 0 to −1. (0/−1) is shallow: no deeper state of its hole was found, and a hydrogen-like model with a calculated band mass of 0.94 free-electron masses binds it by roughly 0.14 eV. No positive state was found to be stable in the gap.", "Counting from the valence-band top, the study from r²SCAN's energies, in HSE06's gap of 1.1 eV, has (0/−1) shallow, about 0.14 eV from the valence-band top by a hydrogen-like model.", "At a charge of −1, it has 4 Se at 2.41 Å, where Sn had 4 Se at 2.57 Å.", "In DD-RSH-CAM some of the charge is in a band at a charge of 0, so that state is left out.", "These further numbers aren't settled. A state at a charge of 0 isn't counted, since some of the charge is in a band. If it is counted, then by DD-RSH-CAM's own states, at 0 and −1, (0/−1) lies 0.35 eV above the valence-band top. The energy of so spread a hole depends on the cell. At its one k-point, the perfect crystal's highest filled level lies 0.08 eV below the valence-band top, and the hole gains up to 0.18 eV by exchange with itself.", "The remaining notes are on the crystal's structure and ground state.", "The ground state's band edges weren't searched for again with spin–orbit coupling, so its gap with that may be too wide."]}, "run_times": {"this_property": ["Our DFT code, r²SCAN DFPT permittivity and Born charges with their ground state (16 atoms, 5×5×5 k-mesh, further k-points of its own for the field's response): 83 s on 16 vCPUs (AMD EPYC).", "Our DFT code, RPA@r²SCAN dielectric matrix at one q-point with its ground state (16 atoms, 1 k-point, 1,502 empty bands, 150 eV screening cutoff): 34 s on 16 vCPUs (AMD EPYC).", "Our DFT code, DD-RSH-CAM single point (16 atoms, 4×4×4 k-mesh): 2.2 min on 16 vCPUs (AMD EPYC).", "Our DFT code, r²SCAN single point (16 atoms, 3×3×3 k-mesh): 7 s on 4 vCPUs (AMD EPYC).", "Our DFT code, HSE06 single point (16 atoms, 4×4×4 k-mesh): 77 s on 16 vCPUs (AMD EPYC).", "Our DFT code, r²SCAN single point with band energies (16 atoms, 4×4×4 k-mesh, bands at 4 k-points): 15 s on 4 vCPUs (AMD EPYC).", "Our DFT code, r²SCAN DFPT permittivity and Born charges with their ground state (16 atoms, 3×3×3 k-mesh): 2.1 min on 16 vCPUs (AMD EPYC).", "Our DFT code, r²SCAN DFPT Γ-point phonons with their ground state (16 atoms, 3×3×3 k-mesh): 19 min on 16 vCPUs (AMD EPYC).", "pydefect, finite-size charge corrections, 8 runs: 2 to 3 s each on 4 vCPUs (AMD EPYC), summing to 21 s.", "Its runs, timed or not, include those on the perfect crystal, and the semilocal search for the defect's structures."]}}